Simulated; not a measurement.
{"formula": "ScWCr", "space_group": "Imma", "property": "electric field gradients and quadrupole couplings", "method": {"name": "r²SCAN", "program": "dft", "known_error": "In our tests on 74 crystals, none a known magnet or with a U, 83 quadrupole couplings lay typically 10% from the measured ones, but small ones can be far off, and in four salts with nearly degenerate d orbitals Fe's Mössbauer splittings were mostly 1.6 to 3 times too large."}, "notes": ["The gradients are for atoms at rest. Vzz is the tensor's principal value of largest size. A coupling is the size of eQVzz/h, for the isotope's tabulated quadrupole moment Q (Stone, IAEA, INDC(NDS)-0833, 2021).", "Spin–orbit coupling is left out, which can move the gradients at and beside W. In our tests it moved some heavy elements' by next to nothing, and Bi's in Bi₂Se₃ by over half.", "We haven't compared a gradient at W with measurement, so the known error doesn't cover it.", "The gradients are those of the magnetic state, whose order, uneven filling of the orbitals or slight distortion can give a site a gradient or an asymmetry that the structure's symmetry forbids. Where it makes a site's atoms differ, the largest is given. An NQR line leaves out the hyperfine field of that order, which would split it.", "The remaining notes are on the crystal's structure and ground state.", "r²SCAN puts the magnetic metals Cr, Fe and Co too low in energy beside many of their compounds, so one that has been made can seem unstable, most of all where that element is among its competing phases.", "r²SCAN can give a metal moments that are too large, or that the real one lacks, and can choose the wrong order.", "r²SCAN's large moments on Cr made several metals' volumes over 5% too large in our tests."], "caution": "Some of these results are doubtful; see the notes after them.", "values": {"sites": {"Sc": {"Vzz_1e21_V_per_m2": -1.17, "asymmetry": 0.25, "Vzz_axis": "along a", "isotope": "45Sc", "quadrupole_coupling_size_MHz": 6.21, "highest_NQR_line_MHz": 1.32}, "W": {"Vzz_1e21_V_per_m2": 7.44, "asymmetry": 0.4}, "Cr": {"Vzz_1e21_V_per_m2": -3.68, "asymmetry": 0.63, "isotope": "53Cr", "quadrupole_coupling_size_MHz": 13.3, "highest_NQR_line_MHz": 7.1}}}, "structure": {"cell": {"a": 5.3, "b": 5.217, "c": 7.541}, "sites": [["Sc", "4e", 0, 0.25, 0.627], ["W", "4a", 0, 0, 0], ["Cr", "4c", 0.25, 0.25, 0.25]], "relaxed_in": "r²SCAN", "starting_structure": "a calculated one from the Alexandria database"}, "ground_state": {"method": "r²SCAN", "program": "dft", "energy_above_hull_meV_per_atom": 185, "magnetic_order": "antiferromagnetic"}, "notes_on_the_results": {"notes": ["At W and Cr, a coarser mesh of k-points may change the gradient by up to a quarter, or by 0.04 × 10²¹ V/m² where it is small."]}, "run_times": {"this_property": ["r²SCAN single point with electric field gradients, 2 runs (12 atoms, spin-polarised): 38 s (864 k-points) and 40 s (420 k-points) on 16 vCPUs."]}}